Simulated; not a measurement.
{"formula": "CrH2F2", "space_group": "C2/m", "property": "magnetocrystalline anisotropy and orbital moments", "method": {"name": "r²SCAN with spin–orbit coupling, in the projected form, by second variation", "program": "dft", "known_error": "Our tests hardly cover such a crystal, and so don't give its error. r²SCAN has no unique form for spins that can tilt. On 60 random magnets with small cells, in the DFT code but with older PAW data and coarser k-meshes, the spin–orbit part in its multicollinear form, which we trust less, differed from the projected form's by a median of 21%, and had the other sign for 6. In the projected form, second variation came within 10% of self-consistent runs for 56 of the 58 of those that had both."}, "notes": ["These values belong to the calculated collinear order, which may well not be the real one, and another order would have others.", "Spin–orbit coupling is added to the collinear state by second variation. In r²SCAN the spin moments within atomic spheres are Cr ±3.10 μB. This calculation leaves out the U, so its moments and gap differ from the ground state's. Without spin–orbit coupling, and on a rough k-mesh, the gap is about 2.2 eV.", "None of the insulators with first-row d³ or high-spin d⁵ ions that we set against measurement had a measured anisotropy over 0.3 meV per magnetic atom. Where the calculated one was larger, PBE and r²SCAN have differed by as much as a factor of two or three.", "The anisotropy is for 0 K, and includes the dipolar energy. We haven't tested the orbital moments against measurements.", "The remaining notes are on the crystal's structure and ground state.", "In our tests on five chlorides and bromides, the gap in r²SCAN with a U was up to 1.5 eV too narrow. We have tested no fluoride, whose gap may be several eV too narrow.", "r²SCAN+U+rVV10 can choose the wrong magnetic order, or give one to a crystal that really has none."], "caution": "Some of these results are doubtful; see the notes after them.", "structure": {"cell": {"a": 6.566, "b": 3.036, "c": 6.07, "beta": 99.43}, "sites": [["Cr", "2a", 0, 0, 0], ["H", "4i", 0.0574, 0, 0.5149], ["F", "4i", 0.3366, 0, 0.8499]], "relaxed_in": "r²SCAN+U+rVV10 (U = 1 eV on Cr)", "starting_structure": "a calculated one from the Alexandria database"}, "values": {"anisotropy_constant_MJ_per_m3": 1.1, "anisotropy_energy_meV_per_magnetic_atom": 0.41, "easy_axis": "[−0.73 0 1]", "hard_axis": "b", "direction_is_clear_of_the_known_error": null, "orbital_moments_μB": {"spins along [−0.73 0 1]": {"Cr": -0.032}, "spins along [1 0 0.92]": {"Cr": -0.01}}}, "ground_state": {"method": "r²SCAN+U+rVV10", "program": "dft", "energy_above_hull_meV_per_atom": 78, "magnetic_order": "antiferromagnetic"}, "notes_on_the_results": {"notes": ["In the calculated order, spins are opposed in all of the Cr–Cr pairs at 3.04 Å and in half at 3.62 Å. The real crystal's pattern can be another.", "These values may be far off, even in sign, since it is an insulator whose Cr has 4 of one spin's d orbitals, and none of the other's, over 80% full.", "The easiest direction comes out as [−0.73 0 1]. Spins along [1 0 0.92] cost 0.41 meV per magnetic atom more, and along b, the hardest, 0.50. The barrier between the first two is K = 1.10 MJ/m³.", "In meV per magnetic atom, the energy along [1 0 0.92] less that along [−0.73 0 1] is made of +0.41 from spin–orbit coupling in second variation and +0.00 from the dipolar fields between the atoms (without a sample's shape). Half the change in each element's spin–orbit energy is Cr +0.42, H +0.00, F −0.01. That splits what two elements cause together equally between them, and would add up to the first part if second order were exact.", "Orbital moments are means over a site's atoms, projected on orthogonalised (Löwdin) atomic orbitals, in second variation, and positive where parallel to the atom's spin.", "The dipolar part is summed over the spin density of the run without spin–orbit coupling. It leaves out each atom's field on itself, taking an atom to be all the points that lie nearest to it. With touching spheres as the atoms, it would be +0.03 meV per magnetic atom, in place of +0.00.", "In its projected form, r²SCAN sees the spin density only along the direction that is being tested, so a tilt of the spins away from that direction has no exchange field.", "The finest k-mesh has 384 points, with a smearing of 0.05 eV. The directions are compared by their free energies at that smearing. The PAW data and the cutoff, of 627 eV, are the defaults of the DFT code.", "The remaining notes are on the crystal's structure and ground state.", "The lowest calculated mixture of competing phases rests on the fitted energy of Cr, with which that metal's compounds are usually off by 0.1 eV for each of its atoms, and seldom by over 0.3. Alloys and other metal-rich compounds of Cr are left out in r²SCAN+U+rVV10, and one of them might lower the mixture."]}, "run_times": {"this_property": ["r²SCAN single point (20 atoms, 48 k-points, spin-polarised): 25 s on 4 vCPUs (Intel Xeon).", "NumPy and SciPy, dipolar sum over the spin density: 19 s on 4 vCPUs (Intel Xeon).", "r²SCAN single point with force-theorem magnetic anisotropy, continued from the converged state (20 atoms, 48 k-points, 384-point k-mesh for the non-self-consistent bands, spin-polarised): 9.5 min on 4 vCPUs (Intel Xeon).", "Together these used 41 vCPU-minutes."]}}